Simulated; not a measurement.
{"formula": "KNa3Al4Si4O16", "space_group": "P6_3", "property": "lattice thermal conductivity", "of": {"temperature_K": 300}, "method": {"name": "harmonic phonons by finite displacements in r²SCAN", "program": "Our DFT code for the forces and phonopy 4.13 for the interpolation, with our own scripts for the force constants and sums", "known_error": "In our tests of r²SCAN, 11 of 136 crystals with a measured structure had an imaginary mode, and in 7 crystals whose lowest mode was at 20i to 73i cm⁻¹, VASP's lay within 9 cm⁻¹ of it."}, "notes": ["The remaining notes are on the crystal's structure and ground state.", "The gap in r²SCAN is typically 20 to 30% too narrow, by our tests."], "caution": "Some of these results are doubtful; see the notes after them.", "structure": {"cell": {"a": 9.956, "c": 8.391}, "sites": [["K", "2a", 0, 0, 0.0027], ["Na", "6c", 0.0046, 0.4472, 0.4961], ["Al", "2b", "1/3", "2/3", 0.2979], ["Al", "6c", 0.0881, 0.3313, 0.8092], ["Si", "2b", "1/3", "2/3", 0.6951], ["Si", "6c", 0.0888, 0.3322, 0.1806], ["O", "2b", "1/3", "2/3", 0.5034], ["O", "6c", 0.0149, 0.309, 0.0029], ["O", "6c", 0.0443, 0.7794, 0.8066], ["O", "6c", 0.0617, 0.7772, 0.1752], ["O", "6c", 0.1575, 0.5112, 0.2335], ["O", "6c", 0.1687, 0.5256, 0.7578]], "relaxed_in": "r²SCAN", "starting_structure": "a calculated one from the Materials Project"}, "values": {"conductivity_W_per_m_K": null}, "ground_state": {"method": "r²SCAN", "program": "our DFT code", "energy_above_hull_meV_per_atom": 0, "magnetic_order": "none"}, "notes_on_the_results": {"notes": ["No conductivity was calculated, since the Boltzmann equation needs every phonon to be real.", "There are imaginary modes at 4 of the 4 wavevectors that were calculated. The lowest calculated mode is 51i cm⁻¹ at M. It has 80% of its kinetic energy on O and 13% on Na. O moves furthest. So the crystal would distort at 0 K, unless zero-point motion prevents it. Heat can make such a structure stable, which harmonic phonons can't show."]}, "run_times": {"this_property": ["Our DFT code, r²SCAN single point, 254 runs: from 28 s (56 atoms, 48 k-points) to 3.2 min (112 atoms, 24 k-points) on 16 vCPUs, summing to 5.7 h.", "Our DFT code, r²SCAN DFPT permittivity and Born charges with their ground state (56 atoms, 3×3×3 k-mesh, further k-points of its own for the field's response): 68 s on 16 vCPUs (Intel Xeon).", "phonopy, phonon spectrum and thermal properties from given force constants (56 atoms): 18 s on 4 vCPUs (AMD EPYC).", "phonopy, phonon density of states from given force constants (56 atoms): 7 s on 4 vCPUs (AMD EPYC).", "Together these used 91 vCPU-hours."]}}